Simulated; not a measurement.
{"formula": "CuCrTaS4", "space_group": "Imma", "property": "Bader charges", "method": {"name": "r²SCAN, with Bader's analysis of the density", "program": "our DFT code", "known_error": "In our tests on over 100 crystals, our DFT code's and VASP's mean charges of an element differed by 0.01 e in the median, and by about 0.3 e at most, in perchlorates, where our DFT code's match a calculation with all the electrons."}, "notes": ["A Bader charge is not an oxidation state: in a salt it's usually smaller, and in an alloy it also counts how the atoms share the space.", "Our own script averages the atoms' charges, and gives any maximum of the density on a bond between two like atoms of a non-metal or metalloid to those atoms.", "Electrons between the atoms, as in an electride, count as an atom's unless the density has a maximum there.", "The values leave out spin–orbit coupling.", "The remaining notes are on the crystal's structure and ground state.", "A non-collinear magnetic order, of which none was calculated, may be lower.", "Without a U, r²SCAN can turn an insulating sulfide or selenide with moments into a metal, as r²SCAN did GaV₄S₈ in our tests, though most such metals had no gap in HSE06 either.", "r²SCAN can give a metal moments that are too large, or that the real one lacks, and can choose the wrong order."], "caution": "The crystal's structure or ground state is in some doubt; see the notes after the results.", "values": {"mean_charges_e": {"Cu": 0.59, "Cr": 1.38, "Ta": 2.04, "S": -1.0}, "mean_basin_volumes_Å3": {"Cu": 13.4, "Cr": 9.8, "Ta": 12.4, "S": 22.1}}, "structure": {"cell": {"a": 6.883, "b": 7.23, "c": 9.969}, "sites": [["Cu", "4e", 0, 0.25, 0.628], ["Cr", "4a", 0, 0, 0], ["Ta", "4c", 0.25, 0.25, 0.25], ["S", "8h", 0, 0.0046, 0.2436], ["S", "8i", 0.235, 0.25, 0.0038]], "relaxed_in": "r²SCAN", "starting_structure": "a calculated one from the Alexandria database"}, "ground_state": {"method": "r²SCAN", "program": "our DFT code", "energy_above_hull_meV_per_atom": 46, "magnetic_order": "antiferromagnetic", "kind_of_order_is_decided_in_this_method": false}, "notes_on_the_results": {"notes": ["The remaining notes are on the crystal's structure and ground state.", "The magnetic order is undecided, since the lowest states are too close to rank with confidence.", "In its magnetic order, a distortion strains the crystal by up to 0.2%, which is averaged out in the structure that is given."]}, "run_times": {"this_property": ["Our DFT code, r²SCAN single point with Bader charges (28 atoms, 192 k-points, spin-polarised): 1.8 min on 16 vCPUs (AMD EPYC)."]}}